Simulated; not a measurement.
{"title": "First ligand exchange, on α-cristobalite SiO₂(101) with 4.9 single silanols per nm²: Si(nPr)Cl₃ binds at O–H and loses nPr as C₃H₈", "sort": "first ligand exchange", "process": "Steps of this sort occur in an inhibitor's adsorption for area-selective deposition. These molecules and this surface are one of many combinations that were calculated for comparison, and need not be a working process.", "equation": "O–H* + Si(nPr)Cl₃ → O–SiCl₃* + C₃H₈", "notation": "A star marks what is bound to the surface. nPr is propyl.", "surface": "α-cristobalite SiO₂(101) with 4.9 single silanols per nm²", "molecules": ["Si(nPr)Cl₃, trichloro(propyl)silane", "C₃H₈, propane"], "series": [{"series": "on several surfaces: Si(nPr)Cl₃ binds at X–H and loses nPr as C₃H₈", "what_changes": "the surface", "here": "α-cristobalite SiO₂(101) with 4.9 single silanols per nm²"}, {"series": "on α-cristobalite SiO₂(101) with 4.9 single silanols per nm²: SiCl₃L binds at O–H and loses L as HL", "what_changes": "the ligand L", "here": "nPr"}, {"series": "on α-cristobalite SiO₂(101) with 4.9 single silanols per nm²: a precursor of Si binds at O–H and loses nPr as C₃H₈", "what_changes": "the rest of the precursor", "here": "Si(nPr)Cl₃"}, {"series": "on α-cristobalite SiO₂(101) with 4.9 single silanols per nm²: Si(nPr)Cl₃ binds at O–H and loses L as HL", "what_changes": "which ligand L reacts", "here": "nPr"}], "method": {"slab": "The slab was cut from the bulk crystal, with two sheets of tetrahedra. Its lowest layers are held at the bulk's places, and their cut bonds are capped with H. Its top was annealed with the learned potential PET-MAD-S 1.6, and r²SCAN+rVV10 then chose among several forms. The cell has r²SCAN+rVV10's own lattice constants. For this record DFT relaxed all but the 40 held atoms of the slab's 112 (Si₃₂H₁₆O₆₄), in a periodic cell of 12.86 by 12.86 Å at 99° (1.63 nm²) that is 25 Å high.", "dft": "Plane-wave PAW DFT in our DFT code, with a cutoff of 540 eV (around which the plane waves fade out), the Γ point alone, Gaussian smearing of 0.01 eV and a dipole correction. Each gas is one molecule in a box, at the same cutoff. Structures were converged on r²SCAN+rVV10's own forces, to 0.03 eV/Å unless a doubt says otherwise, by our optimiser, in which a learned potential only chooses the next point. Each energy is then a single point with a search for lower electronic states, magnetic ones included. The values in HSE06-D3(BJ), rev-vdW-DF2, RPBE and ωB97M-V are such single points on r²SCAN+rVV10's structures, and not those methods' own minima or saddles. RPBE has no dispersion term, so can put a state that dispersion binds, as it does a large adsorbed molecule, far too high.", "search": "Paths were searched with the potential PET-MAD (PET-MAD-S 1.6, learned from r²SCAN without spin), with D3(BJ) added. From 4 choices of reacting atoms it relaxed 259 poses with the bonds half made, tried to climb from 36 of them to saddles, and drove the bonds from 20 other starts, and found 43 paths, repeats included. The choices were of these sorts: at an OH bonded to one Si, with that group's own hydrogen; at an OH bonded to one Si, whose proton is passed on by an OH bonded to one Si. A second learned potential made 173 further searches for saddles and relaxed 200 poses of the adsorbed gas. 10 of the lowest paths were then tried in DFT. The record gives one that runs downhill from the gas if there is one, and otherwise the lowest, preferring those without side reactions. Each saddle has a negative curvature in DFT, and was followed down on both sides. A lower path, or another reaction altogether, may exist. Any barrier between the gas and the path's start wasn't searched for in DFT.", "clusters": "A value “on a cluster” is the slab's in ωB97M-V, plus the named method's less ωB97M-V's on C3H11Cl3OSi2, which is cut from each structure around the reacting atoms, with H on its 3 cut bonds. A gas is its own cluster. Those runs are our DFT code's, all-electron and scalar-relativistic, with the functionals in x2c-TZVPPall with added diffuse functions, and with no counterpoise correction. CCSD(T) is on restricted Hartree–Fock orbitals, with a frozen core and frozen natural orbitals, in x2c-TZVPPall, and MP2 adds the step to x2c-QZVPPall with diffuse functions, without extrapolating. Whatever the cluster leaves out, such as most of a molecule's binding by dispersion, stays the hybrid's. As a test of the cut, the change from r²SCAN+rVV10 to ωB97M-V in the barrier differs by 0.00 eV between cluster and slab, or 0% of that value.", "zero_point_terms": "They are harmonic, from the vibrations of 17 atoms at and around the reacting bonds, with all the others held. Each is for r²SCAN+rVV10's own states, and needn't suit a method whose value is between others.", "warnings": "The optimiser's points go through the program's interface for dynamics, which can warn of a trajectory's energy whenever the search jumps to an unrelated structure. A real change of electronic state at a given structure shows against its single point, and is then listed as a doubt."}, "known_errors": ["This sort of step missed our check against measurements. Against 4 measured apparent activation energies, of silanes with silica's OH and of water with Al–CH₃, with zero-point terms added, r²SCAN+rVV10 was off by 0.27 eV on average (31% of their mean size), and too low in 2. On the same structures the error was 0.26 eV (30%) in HSE06-D3(BJ), 0.28 eV (33%) in rev-vdW-DF2, 0.48 eV (56%) in RPBE. Of 5 differences over 0.3 eV between those cases, r²SCAN+rVV10 had the right sign in 3, and was off by 0.45 eV (55%) on average. One reference was measured in supercritical CO₂, and one is our slope through two measured rates. No barrier of a metal precursor, or on a nitride, was checked. As a rough test of energies, one molecule's ligand exchanges in r²SCAN+rVV10 released this share of a whole cycle's measured heat, which includes the film's condensation: 72% for Al₂O₃.", "In 97 random steps of this kind, searched with one potential, a second search with twice the tries found a path more than 0.1 eV lower, or one with no barrier, in 16, where barriers averaged 0.9 eV. Three slower ones hadn't ended, and neither search can find a mechanism that wasn't among its routes.", "On our structures, mostly of non-metals, VASP's single points repeated 133 of r²SCAN+rVV10's barriers to 0.008 eV on average (1% of their mean size), and 159 reaction energies to 0.012 eV (1%). A finer k-mesh moved such values by under 0.01 eV on average (under 1%), and by 0.17 eV at most.", "Energies are electronic ones, extrapolated to no smearing, with no zero-point, thermal or entropy terms and no spin–orbit coupling. They hold for this slab and coverage, and the slab's size wasn't varied for this case."], "reacting_bonds": {"site_and_mechanism": "at an OH bonded to one Si, with that group's own hydrogen", "bonds_to_form": ["H109–C116", "Si113–O105"], "bonds_to_break": ["O105–H109", "Si113–C116"]}, "outcome": "One saddle was found on the path.", "values": [{"quantity": "barrier", "definition": "The energy of the saddle less that of the adsorbed complex. The path itself starts 0.24 eV above the latter, and no barrier between those two was calculated.", "eV": {"r²SCAN+rVV10": 1.93, "CCSD(T) on a cluster": 2.19, "HSE06-D3(BJ)": 1.99, "rev-vdW-DF2": 1.92, "RPBE": 2.25, "ωB97M-V": 2.11}, "agreement": "The slab's 4 methods with dispersion span 0.19 eV, or 10% of r²SCAN+rVV10's value.", "zero_point_term_to_add_eV": {"r²SCAN+rVV10": -0.12}}, {"quantity": "saddle's energy from the gas", "definition": "The energy of the saddle less that of the reactants apart. It's negative where the saddle lies below the gas's level.", "eV": {"r²SCAN+rVV10": 1.34, "CCSD(T) on a cluster": 1.56, "HSE06-D3(BJ)": 1.32, "rev-vdW-DF2": 1.4, "RPBE": 2.6, "ωB97M-V": 1.48}, "agreement": "The slab's 4 methods with dispersion agree on the sign, and span 0.16 eV, or 12% of r²SCAN+rVV10's value. RPBE, without dispersion, has the same sign as r²SCAN+rVV10.", "zero_point_term_to_add_eV": {"r²SCAN+rVV10": -0.1}}, {"quantity": "reverse barrier", "definition": "The energy of the saddle less that of the path's end.", "eV": {"r²SCAN+rVV10": 2.93, "CCSD(T) on a cluster": 3.22, "HSE06-D3(BJ)": 2.96, "rev-vdW-DF2": 2.8, "RPBE": 3.18, "ωB97M-V": 3.08}, "agreement": "The slab's 4 methods with dispersion span 0.28 eV, or 10% of r²SCAN+rVV10's value.", "zero_point_term_to_add_eV": {"r²SCAN+rVV10": -0.14}}, {"quantity": "largest rise", "definition": "Each method's own largest rise from one state to a later one, between the reactants and the products, among the states that it calculated. In r²SCAN+rVV10 it's from the adsorbed complex to the saddle.", "eV": {"r²SCAN+rVV10": 1.93, "CCSD(T) on a cluster": 2.19, "HSE06-D3(BJ)": 1.99, "rev-vdW-DF2": 1.92, "RPBE": 2.6, "ωB97M-V": 2.11}, "agreement": "The slab's 4 methods with dispersion span 0.19 eV, or 10% of r²SCAN+rVV10's value.", "zero_point_term_to_add_eV": {"r²SCAN+rVV10": -0.12}}, {"quantity": "adsorption energy", "definition": "The energy of the adsorbed complex less that of the reactants apart. It's negative where the gas binds, before it reacts. Only places near the reacting sites were searched.", "eV": {"r²SCAN+rVV10": -0.59, "CCSD(T) on a cluster": -0.63, "HSE06-D3(BJ)": -0.67, "rev-vdW-DF2": -0.51, "RPBE": 0.35, "ωB97M-V": -0.63}, "agreement": "The slab's 4 methods with dispersion agree on the sign, and span 0.16 eV, or 27% of r²SCAN+rVV10's value. RPBE, without dispersion, has the opposite sign to r²SCAN+rVV10.", "zero_point_term_to_add_eV": {"r²SCAN+rVV10": 0.02}}, {"quantity": "reaction energy", "definition": "The energy of the products apart less that of the reactants apart. It's negative where the step releases energy. The surface after was relaxed from this path's end, and may not be in its lowest form.", "eV": {"r²SCAN+rVV10": -1.27, "CCSD(T) on a cluster": -1.32, "HSE06-D3(BJ)": -1.31, "rev-vdW-DF2": -1.13, "RPBE": -0.9, "ωB97M-V": -1.26}, "agreement": "The slab's 4 methods with dispersion agree on the sign, and span 0.18 eV, or 14% of r²SCAN+rVV10's value. RPBE, without dispersion, has the same sign as r²SCAN+rVV10.", "zero_point_term_to_add_eV": {"r²SCAN+rVV10": 0.0}}, {"quantity": "reaction energy to the lowest product found", "definition": "The same equation's energy, to the lowest product of a separate search over sites and conformers, which a learned potential proposed and DFT relaxed. No path to that product was calculated. This case's series take this value. Its route or site, before it relaxed: at an OH bonded to one Si, with that group's own hydrogen. In it O98 is bonded to Si113 and Si74; Si113 is bonded to O98, Cl125, Cl124 and Cl126. It's the lower of the two in r²SCAN+rVV10, but in RPBE the product of the plain reaction energy lies lower.", "eV": {"r²SCAN+rVV10": -1.34, "HSE06-D3(BJ)": -1.38, "rev-vdW-DF2": -1.21, "RPBE": -0.87, "ωB97M-V": -1.34}, "agreement": "The slab's 4 methods with dispersion agree on the sign, and span 0.17 eV, or 13% of r²SCAN+rVV10's value. RPBE, without dispersion, has the same sign as r²SCAN+rVV10."}, {"quantity": "reaction energy before anything leaves", "definition": "The energy of the path's end less that of the reactants apart.", "eV": {"r²SCAN+rVV10": -1.59, "CCSD(T) on a cluster": -1.66, "HSE06-D3(BJ)": -1.64, "rev-vdW-DF2": -1.39, "RPBE": -0.58, "ωB97M-V": -1.6}, "agreement": "The slab's 4 methods with dispersion agree on the sign, and span 0.25 eV, or 16% of r²SCAN+rVV10's value. RPBE, without dispersion, has the same sign as r²SCAN+rVV10.", "zero_point_term_to_add_eV": {"r²SCAN+rVV10": 0.04}}, {"quantity": "desorption energy of what leaves", "definition": "The energy of the products apart less that of the path's end. It includes the surface's relaxation afterwards, and no barrier to it was searched for.", "eV": {"r²SCAN+rVV10": 0.32, "CCSD(T) on a cluster": 0.34, "HSE06-D3(BJ)": 0.33, "rev-vdW-DF2": 0.26, "RPBE": -0.32, "ωB97M-V": 0.34}, "agreement": "The slab's 4 methods with dispersion agree on the sign, and span 0.08 eV, or 25% of r²SCAN+rVV10's value. RPBE, without dispersion, has the opposite sign to r²SCAN+rVV10.", "zero_point_term_to_add_eV": {"r²SCAN+rVV10": -0.04}}], "rate_constants": {"about": "log₁₀ of rates in s⁻¹ over one saddle at one site, by harmonic transition-state theory. Each takes its method's energies, and r²SCAN+rVV10's quantum vibrations of the atoms that the zero-point terms cover, with those under 50 cm⁻¹ raised to that. The spread is that of the methods with dispersion. It isn't the whole error, since tunnelling, other paths, anharmonic motion and the other atoms' entropy are left out. None is given where a barrier is too low for the theory, or from a molecule that the method binds by under 3kT. They haven't been checked against measurements, and aren't rates of growth or etching.", "tables": [{"of": "From the gas over the saddle. It's for a free site and an ideal gas at 1 Torr, and holds while adsorbed molecules mostly desorb again. None is given where they would mostly fill the site.", "rates": [{"celsius": 100, "log10_per_second": {"r²SCAN+rVV10": -18.5, "CCSD(T) on a cluster": -21.5, "HSE06-D3(BJ)": -18.2, "rev-vdW-DF2": -19.3, "RPBE": -35.5, "ωB97M-V": -20.4}, "spread_in_decades": 3.3}, {"celsius": 200, "log10_per_second": {"r²SCAN+rVV10": -14.8, "CCSD(T) on a cluster": -17.2, "HSE06-D3(BJ)": -14.6, "rev-vdW-DF2": -15.5, "RPBE": -28.2, "ωB97M-V": -16.4}, "spread_in_decades": 2.6}, {"celsius": 300, "log10_per_second": {"r²SCAN+rVV10": -12.4, "CCSD(T) on a cluster": -14.4, "HSE06-D3(BJ)": -12.2, "rev-vdW-DF2": -13.0, "RPBE": -23.5, "ωB97M-V": -13.7}, "spread_in_decades": 2.2}, {"celsius": 400, "log10_per_second": {"r²SCAN+rVV10": -10.7, "CCSD(T) on a cluster": -12.4, "HSE06-D3(BJ)": -10.5, "rev-vdW-DF2": -11.2, "RPBE": -20.1, "ωB97M-V": -11.8}, "spread_in_decades": 1.9}]}, {"of": "From the adsorbed complex over the saddle. The molecule can desorb instead, so this doesn't rank gases by how readily they react.", "rates": [{"celsius": 100, "log10_per_second": {"r²SCAN+rVV10": -12.9, "CCSD(T) on a cluster": -16.4, "HSE06-D3(BJ)": -13.7, "rev-vdW-DF2": -12.7, "RPBE": null, "ωB97M-V": -15.4}, "spread_in_decades": 3.7}, {"celsius": 200, "log10_per_second": {"r²SCAN+rVV10": -7.8, "CCSD(T) on a cluster": -10.5, "HSE06-D3(BJ)": -8.4, "rev-vdW-DF2": -7.6, "RPBE": null, "ωB97M-V": -9.7}, "spread_in_decades": 2.9}, {"celsius": 300, "log10_per_second": {"r²SCAN+rVV10": -4.4, "CCSD(T) on a cluster": -6.7, "HSE06-D3(BJ)": -5.0, "rev-vdW-DF2": -4.3, "RPBE": null, "ωB97M-V": -6.0}, "spread_in_decades": 2.4}, {"celsius": 400, "log10_per_second": {"r²SCAN+rVV10": -2.1, "CCSD(T) on a cluster": -4.0, "HSE06-D3(BJ)": -2.6, "rev-vdW-DF2": -2.0, "RPBE": null, "ωB97M-V": -3.5}, "spread_in_decades": 2.0}]}, {"of": "Backwards from the path's end over the saddle. The molecule can desorb instead, so this doesn't rank gases by how readily they react.", "rates": [{"celsius": 100, "log10_per_second": {"r²SCAN+rVV10": -26.4, "CCSD(T) on a cluster": -30.3, "HSE06-D3(BJ)": -26.7, "rev-vdW-DF2": -24.6, "RPBE": null, "ωB97M-V": -28.5}, "spread_in_decades": 5.7}, {"celsius": 200, "log10_per_second": {"r²SCAN+rVV10": -18.5, "CCSD(T) on a cluster": -21.6, "HSE06-D3(BJ)": -18.8, "rev-vdW-DF2": -17.0, "RPBE": null, "ωB97M-V": -20.1}, "spread_in_decades": 4.6}, {"celsius": 300, "log10_per_second": {"r²SCAN+rVV10": -13.3, "CCSD(T) on a cluster": -15.8, "HSE06-D3(BJ)": -13.5, "rev-vdW-DF2": -12.1, "RPBE": null, "ωB97M-V": -14.7}, "spread_in_decades": 3.7}, {"celsius": 400, "log10_per_second": {"r²SCAN+rVV10": -9.7, "CCSD(T) on a cluster": -11.8, "HSE06-D3(BJ)": -9.9, "rev-vdW-DF2": -8.7, "RPBE": null, "ωB97M-V": -10.8}, "spread_in_decades": 3.1}]}]}, "states": {"about": "All of these are r²SCAN+rVV10's, unless a key names another method. An atom's number is its place in the cell, and a bonded neighbour is any atom within about 1.3 times the sum of the covalent radii, which at a saddle can be a mere contact. Energies count from the surface before the step, with any arriving gas far away. An imaginary wavenumber is from DFT's curvature along a direction that the optimiser's model gave, so its size is a lower limit. Stiff vibrations are the harmonic ones above 1300 cm⁻¹, of the atoms around the reacting bonds alone. A slab's gap and edges are those of the whole thin slab at its k-points, surface states and underside included, so they aren't the material's own. Where a molecule has no bound empty level, its LUMO is a state of its box. The dipole is the whole cell's, and is positive where its positive end is on top.", "in_order": [{"state": "the surface before the step", "is": "a minimum", "lengths_Å": {"O105–H109": 0.96}, "stiff_vibrations_per_cm": [3805], "bonded_neighbours_Å": {"O105": "H109 0.96, Si81 1.63", "H109": "O105 0.96"}, "bader_charges_e": {"O105": -1.45, "H109": 0.62}, "gap_eV": {"r²SCAN+rVV10": 6.72, "HSE06-D3(BJ)": 7.77}, "band_edges_from_the_vacuum_eV": {"r²SCAN+rVV10": {"highest_filled": -8.31, "lowest_empty": -1.59}, "HSE06-D3(BJ)": {"highest_filled": -9.17, "lowest_empty": -1.4}}, "dipole_e_Å": -0.08}, {"state": "the arriving gas", "is": "a molecule of SiC₃H₇Cl₃", "lengths_Å": {"Si113–C116": 1.85}, "bonded_neighbours_Å": {"Si113": "C116 1.85, Cl124 2.04, Cl126 2.04, Cl125 2.04", "C116": "H122 1.10, H123 1.10, C115 1.53, Si113 1.85"}, "bader_charges_e": {"Si113": 2.98, "C116": -0.76}, "homo_lumo_gap_eV": {"r²SCAN+rVV10": 7.27, "HSE06-D3(BJ)": 7.79}}, {"state": "the adsorbed complex", "is": "a minimum off the path, the lowest that was found with the gas whole, which may lie at another site", "energy_eV": -0.59, "lengths_Å": {"Si113–C116": 1.84, "Cl124–H102": 2.41, "H120–O108": 2.5}, "bonded_neighbours_Å": {"H102": "O98 0.96", "O108": "H112 0.97, Si84 1.63", "Si113": "C116 1.84, Cl126 2.03, Cl125 2.05, Cl124 2.06", "C116": "H123 1.10, H122 1.10, C115 1.53, Si113 1.84", "H120": "C115 1.09", "Cl124": "Si113 2.06"}, "bader_charges_e": {"H102": 0.62, "O108": -1.45, "Si113": 2.96, "C116": -0.78, "H120": 0.0, "Cl124": -0.77, "sum over the atoms from the gas": 0.03}, "gap_eV": {"r²SCAN+rVV10": 6.48, "HSE06-D3(BJ)": 7.3}, "dipole_e_Å": -0.03}, {"state": "the path's start", "is": "a minimum", "energy_eV": -0.35, "lengths_Å": {"H109–C116": 3.1, "Si113–O105": 3.47, "O105–H109": 0.97, "Si113–C116": 1.84}}, {"state": "the saddle", "is": "a saddle", "energy_eV": 1.34, "lengths_Å": {"H109–C116": 1.35, "Si113–O105": 1.79, "O105–H109": 1.26, "Si113–C116": 2.08}, "angles_deg": {"O105–H109–C116": 146, "Si113–C116–H109": 61, "H109–O105–Si113": 72, "C116–Si113–O105": 80}, "imaginary_wavenumber_per_cm": 1135, "bonded_neighbours_Å": {"O105": "H109 1.26, Si81 1.65, Si113 1.79", "H109": "O105 1.26, C116 1.35, Si113 1.85", "Si113": "O105 1.79, H109 1.85, C116 2.08, Cl125 2.10, Cl124 2.10, Cl126 2.12", "C116": "H122 1.09, H123 1.12, H109 1.35, C115 1.53, Si113 2.08"}, "bader_charges_e": {"O105": -1.59, "H109": 0.5, "Si113": 3.0, "C116": -0.73}, "gap_eV": {"r²SCAN+rVV10": 5.47, "HSE06-D3(BJ)": 6.37}, "dipole_e_Å": -0.25}, {"state": "the path's end", "is": "a minimum", "energy_eV": -1.59, "lengths_Å": {"H109–C116": 1.09, "Si113–O105": 1.59, "O105–H109": 4.49, "Si113–C116": 4.98}, "bonded_neighbours_Å": {"O105": "Si113 1.59, Si81 1.63", "H109": "C116 1.09", "Si113": "O105 1.59, Cl125 2.01, Cl126 2.03, Cl124 2.04", "C116": "H122 1.09, H109 1.09, H123 1.09, C115 1.52"}, "bader_charges_e": {"O105": -1.68, "H109": -0.01, "Si113": 3.14, "C116": 0.04}, "gap_eV": {"r²SCAN+rVV10": 6.49, "HSE06-D3(BJ)": 7.43}, "dipole_e_Å": 0.04}, {"state": "the surface after the step", "is": "a minimum", "lengths_Å": {"Si113–O105": 1.59}, "bonded_neighbours_Å": {"O105": "Si113 1.59, Si81 1.63", "Si113": "O105 1.59, Cl125 2.01, Cl126 2.03, Cl124 2.05"}, "bader_charges_e": {"O105": -1.68, "Si113": 3.14}, "gap_eV": {"r²SCAN+rVV10": 6.46, "HSE06-D3(BJ)": 7.51}, "band_edges_from_the_vacuum_eV": {"r²SCAN+rVV10": {"highest_filled": -8.0, "lowest_empty": -1.54}, "HSE06-D3(BJ)": {"highest_filled": -8.92, "lowest_empty": -1.41}}, "dipole_e_Å": 0.03}, {"state": "the leaving gas", "is": "a molecule of C₃H₈", "lengths_Å": {"H109–C116": 1.09}, "bonded_neighbours_Å": {"H109": "C116 1.09", "C116": "H122 1.09, H109 1.09, H123 1.09, C115 1.52"}, "bader_charges_e": {"H109": -0.02, "C116": 0.05}, "homo_lumo_gap_eV": {"r²SCAN+rVV10": 7.92, "HSE06-D3(BJ)": 8.31}}]}, "structures": {"about": "Positions in Å of the reacting groups and the atoms that hold them, with the vacuum along +z. The slab is periodic in its plane, so two bonded atoms may be printed a cell apart. The minima and saddles are r²SCAN+rVV10's.", "the path's start": "Si81 5.03 12.23 12.74; O105 4.71 11.44 14.13; H109 4.88 10.49 14.12; Si113 5.56 10.53 17.36; C114 8.26 12.11 15.51; C115 8.27 10.91 16.45; C116 7.01 10.04 16.33; H117 7.40 12.76 15.69; H118 8.21 11.78 14.47; H119 9.16 12.71 15.62; H120 9.14 10.28 16.22; H121 8.41 11.25 17.49; H122 7.23 9.02 16.65; H123 6.71 9.97 15.28; Cl124 3.90 9.45 16.75; Cl125 5.91 10.03 19.31; Cl126 5.07 12.50 17.34", "the saddle": "Si81 5.11 12.27 12.75; O105 5.05 11.49 14.20; H109 5.90 10.73 14.74; Si113 4.73 11.49 15.96; C114 8.12 12.13 15.45; C115 7.74 10.95 16.33; C116 6.43 10.29 15.89; H117 7.38 12.94 15.51; H118 8.20 11.84 14.40; H119 9.08 12.55 15.75; H120 8.53 10.20 16.31; H121 7.64 11.28 17.37; H122 6.06 9.53 16.58; H123 6.67 9.65 15.01; Cl124 3.24 10.00 15.99; Cl125 5.09 11.85 17.99; Cl126 3.69 13.33 15.74", "the path's end": "Si81 5.11 12.30 12.76; O105 4.91 11.62 14.23; H109 9.32 12.27 14.79; Si113 4.33 11.51 15.71; C114 11.80 11.56 15.80; C115 10.62 12.18 16.53; C116 9.30 11.91 15.83; H117 11.88 11.98 14.79; H118 11.66 10.48 15.69; H119 12.74 11.74 16.33; H120 10.58 11.80 17.55; H121 10.77 13.26 16.61; H122 8.47 12.41 16.33; H123 9.08 10.84 15.79; Cl124 3.26 9.78 15.89; Cl125 5.83 11.44 17.06; Cl126 3.13 13.08 16.17"}, "run_times": ["search for the step's paths with the learned potential PET-MAD and D3(BJ) (126 atoms): 6,628 s on 16 vCPUs (AMD EPYC).", "first guesses at the step's saddles with the learned potential PET-MAD and D3(BJ) (126 atoms): 581 s on 16 vCPUs (AMD EPYC).", "searches for saddles and their ends with a learned potential, and not DFT, 3 runs (126 atoms): 45 to 376 s each on one shared H100.", "turning groups about their bonds, with no energies: 3 s on 4 vCPUs (Intel Xeon).", "relaxations with a learned potential, and not DFT, 2 runs (115 to 126 atoms): 46 to 49 s each on one shared H100.", "checks of the proposed structures with the learned potential PET-MAD and D3(BJ), 2 runs (126 atoms): 41 to 395 s each on 8 vCPUs (AMD EPYC).", "r²SCAN+rVV10 relaxation in our DFT code, with the learned potential PET-MAD choosing the steps, 10 runs (112 to 126 atoms): 32 to 144 s each on 16 vCPUs (AMD EPYC, Intel Xeon).", "r²SCAN+rVV10 single point in our DFT code, with a search for lower electronic states, 13 runs (112 to 126 atoms): 42 to 104 s each on 16 vCPUs (AMD EPYC, Intel Xeon).", "r²SCAN+rVV10 relaxation of a molecule in our DFT code, with the learned potential PET-MAD choosing the steps, 3 runs (11 to 14 atoms): 19 to 34 s each on 8 vCPUs (AMD EPYC).", "r²SCAN+rVV10 single point of a molecule in our DFT code, with a search for lower electronic states, 3 runs (11 to 14 atoms): 19 to 44 s each on 8 vCPUs (AMD EPYC).", "r²SCAN+rVV10 search for saddles and their ends in our DFT code, with the learned potential PET-MAD choosing the steps (126 atoms): 1,604 s on 16 vCPUs (AMD EPYC).", "search for the lowest product with the learned potential PET-MAD and D3(BJ) (126 atoms): 505 s on 16 vCPUs (AMD EPYC).", "rev-vdW-DF2 single point in our DFT code, with a search for lower electronic states, 2 runs (112 to 115 atoms): 30 to 50 s each on 16 vCPUs (AMD EPYC).", "RPBE single point in our DFT code, with a search for lower electronic states, 2 runs (112 to 115 atoms): 18 to 32 s each on 16 vCPUs (AMD EPYC).", "HSE06-D3(BJ) single point in our DFT code, with a search for lower electronic states, 2 runs (112 to 115 atoms): 12 to 16 s each on one H200.", "ωB97M-V single point in our DFT code, with a search for lower electronic states, 2 runs (112 to 115 atoms): 25 to 26 s each on one H200.", "rev-vdW-DF2 single point of a molecule in our DFT code, with a search for lower electronic states, 2 runs (11 to 14 atoms): 17 to 29 s each on 8 vCPUs (AMD EPYC).", "RPBE single point of a molecule in our DFT code, with a search for lower electronic states, 2 runs (11 to 14 atoms): 7 to 24 s each on 8 vCPUs (AMD EPYC, Intel Xeon).", "HSE06-D3(BJ) single point of a molecule in our DFT code, with a search for lower electronic states, 2 runs (11 to 14 atoms): 16 to 66 s each on 8 vCPUs (AMD EPYC).", "ωB97M-V single point of a molecule in our DFT code, with a search for lower electronic states, 2 runs (11 to 14 atoms): 45 to 222 s each on 8 vCPUs (AMD EPYC).", "rev-vdW-DF2 single points on 4 structures in our DFT code, with a search for lower electronic states (126 atoms): 272 s on 16 vCPUs (AMD EPYC).", "RPBE single points on 4 structures in our DFT code, with a search for lower electronic states (126 atoms): 96 s on 16 vCPUs (AMD EPYC).", "HSE06-D3(BJ) single points on 4 structures in our DFT code, with a search for lower electronic states (126 atoms): 47 s on one H200.", "ωB97M-V single points on 4 structures in our DFT code, with a search for lower electronic states (126 atoms): 100 s on one H200.", "r²SCAN+rVV10 force constants by finite differences in our DFT code, 5 runs (112 to 126 atoms): 131 to 713 s each on 16 vCPUs (AMD EPYC).", "r²SCAN+rVV10 force constants by finite differences in our DFT code, 2 runs (11 to 14 atoms): 172 to 467 s each on 8 vCPUs (AMD EPYC).", "single points of a molecule or a capped cluster in HSE06-D3(BJ), ωB97M-V, r²SCAN+rVV10, in a triple-zeta basis, in our DFT code, 7 runs (6 to 20 atoms): 5 to 16 s each on 8 vCPUs (AMD EPYC).", "CCSD(T) of a molecule or a capped cluster in a triple-zeta basis, with MP2 in a quadruple-zeta one, in our DFT code, 2 runs (6 to 11 atoms): 6 to 14 s each on 8 vCPUs (AMD EPYC).", "CCSD(T) of a molecule or a capped cluster in a triple-zeta basis, with MP2 in a quadruple-zeta one, in our DFT code, 5 runs (9 to 20 atoms): 17 to 127 s each on 16 vCPUs (AMD EPYC)."]}